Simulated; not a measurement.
{"formula": "SrCa2N2", "space_group": "P-3m1", "property": "electronic permittivity and Born charges", "method": {"name": "HSE06 perturbation theory, with the ions held, on the structure from r²SCAN", "program": "dft", "known_error": "In our tests of HSE06 on 19 crystals without moments, the electronic permittivity was typically 2% from the measured one, and at worst 35% too low."}, "notes": ["The indices and the reflectance, at normal incidence, hold well below the gap and above the vibrations, and the polarisability is by Clausius and Mossotti's relation. A single permittivity is a mean over directions, and the single index and the reflectance follow from the mean electronic permittivity. The principal indices are listed lowest first, and the birefringence is their spread.", "Tensors have x along a and y in the plane of a and b, and a Born tensor is that of the atom at its site's listed position, with a row for each direction of the field.", "The structure's stability wasn't tested in HSE06.", "The remaining notes are on the crystal's structure and ground state.", "The gap in r²SCAN is typically 20 to 30% too narrow, by our tests."], "structure": {"cell": {"a": 3.973, "c": 6.75}, "sites": [["Sr", "1a", 0, 0, 0], ["Ca", "2d", "1/3", "2/3", 0.3515], ["N", "2d", "1/3", "2/3", 0.7442]], "relaxed_in": "r²SCAN", "starting_structure": "a calculated one from the Alexandria database"}, "values": {"electronic_permittivity": 5.16, "refractive_index": 2.27, "principal_refractive_indices": [2.248, 2.248, 2.318], "birefringence": 0.069, "reflectance_below_the_gap": 0.151, "electronic_polarisability_Å3_per_formula_unit": 12.8, "electronic_permittivity_tensor": [[5.06, 0, 0], [0, 5.06, 0], [0, 0, 5.37]], "born_charges_e": [{"site": "Sr", "mean": 2.27, "tensor": [[2.31, 0, 0], [0, 2.31, 0], [0, 0, 2.21]]}, {"site": "Ca", "mean": 1.92}, {"site": "N", "mean": -3.05, "tensor": [[-3.07, 0, 0], [0, -3.07, 0], [0, 0, -3.02]]}]}, "ground_state": {"method": "r²SCAN", "program": "dft", "energy_above_hull_meV_per_atom": 37, "magnetic_order": "none"}, "run_times": {"this_property": ["HSE06 single point (5 atoms, 75 k-points): 5 s on 16 vCPUs (AMD EPYC).", "HSE06 DFPT permittivity and Born charges with their ground state (5 atoms, 75 k-points, further k-points of its own for the field's response): 19 s on 16 vCPUs (AMD EPYC).", "Together these used 6.4 vCPU-minutes."]}}